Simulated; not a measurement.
{"formula": "C2Br2F4", "space_group": "P2_1/c", "property": "spin–orbit splittings at the band edges", "method": {"name": "r²SCAN with spin–orbit coupling", "program": "dft", "known_error": "In our tests on 11 semiconductors with no atom heavier than tellurium, r²SCAN's split-off energies were typically 5% under the measured ones (in Carrier and Wei, arXiv:cond-mat/0403409), while its gaps are usually too narrow, and its spin splittings have had only one test against measurement (Sakano et al., arXiv:1205.3005)."}, "notes": ["The bands, and so the gap, were made self-consistent with spin–orbit coupling, with no atom moved.", "The crystal has an inversion, which with time reversal keeps every level twofold, so no band's spins are split.", "Coordinates of k are in the reciprocal axes of the conventional cell.", "The remaining notes are on the crystal's structure and ground state.", "In a crystal of molecules, the gap in r²SCAN+rVV10 was typically 35 to 45% narrower than by G₀W₀ in our tests."], "structure": {"cell": {"a": 5.874, "b": 6.131, "c": 8.331, "beta": 113.75}, "sites": [["C", "4e", 0.022, 0.1025, 0.4537], ["Br", "4e", 0.3491, 0.2239, 0.5895], ["F", "4e", 0.0036, 0.0483, 0.2936], ["F", "4e", 0.151, 0.752, 0.0621]], "relaxed_in": "r²SCAN+rVV10", "starting_structure": "a calculated one from the Materials Cloud three-dimensional crystals database, as copied in the data set Massive Atomic Diversity"}, "values": {"r²SCAN_gap_without_the_coupling_eV": 4.72, "r²SCAN_gap_with_the_coupling_eV": 4.56, "valence_top_at": "zone-boundary point k = (0.5, 0, 0)", "conduction_bottom_at": "Γ", "valence_spin_splitting_meV": 0, "valence_spin_splitting_coefficient_α_eV_Å": 0, "conduction_spin_splitting_meV": 0, "conduction_spin_splitting_coefficient_α_eV_Å": 0}, "ground_state": {"method": "r²SCAN+rVV10", "program": "dft", "energy_above_hull_meV_per_atom": 144, "magnetic_order": "none"}, "notes_on_the_results": {"notes": ["Without the coupling, neither edge is a threefold level that lies clear of the other bands, so no split-off energy is given."]}, "run_times": {"this_property": ["r²SCAN single point (16 atoms, 36 k-points): 9 s on 4 vCPUs (AMD EPYC).", "r²SCAN single point (16 atoms, 150 k-points): 7 s on 16 vCPUs (AMD EPYC).", "r²SCAN single point with band energies (16 atoms, 36 k-points, bands at 100 k-points): 8 s on 16 vCPUs (AMD EPYC).", "r²SCAN single point with band energies, 2 runs (16 atoms, 36 k-points): 12 s (bands at 15 k-points) and 14 s (bands at 26 k-points) on 4 vCPUs (AMD EPYC).", "r²SCAN+SOC single point with band energies (16 atoms, 36 k-points, with a search for the band edges over many further k-points): 11 s on 16 vCPUs (AMD EPYC).", "Together these used 9.3 vCPU-minutes."]}}